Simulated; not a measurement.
{"material": "amorphous SiO₂/largely crystalline HfO₂ with an oxide layer of 50% Ce and 50% Po", "family": "dipole layers between amorphous silica and largely crystalline hafnia", "design": {"dopant": "Ce", "codopant": "Po", "share": 50}, "added_cations_1e14_per_cm2": {"Ce": 3.63, "Po": 3.63}, "method": "Learned potentials made this structure. NEP89 quenched the two films, and PET-MAD relaxed them, and then, with every mass set to 25 u, melted the middle of the stack at 5000 K, held it at 3200 K for 4.5 ps, cooled it to 1400 K in 9 ps and then to 100 K, and relaxed it. r²SCAN at 500 eV (PAW, Γ point, dipole correction) then relaxed it for up to 12 steps, towards 0.12 eV/Å. Atoms tagged 0 stayed where the potentials put them, and those tagged 2 moved as one body. The undoped stacks' and crystalline oxides' values were calculated beforehand in the DFT code, with the same PAW files. A threshold shift is the vacuum step of a blank, which is the same stack with a layer of HfO₂, less this stack's.", "check_against_measurements": "This method missed its check: for six elements, differences between mean shifts were 0.32 V off, where 0.25 was allowed and predicting no change gives 0.44. That supports a large change's direction, and not its size. The other quantities are unchecked. No measured shift was compared for Ce. No measured shift was compared for Po.", "limits": "There is no silicon channel, gate metal or fixed charge, and the layer was put at the interface by hand. The potentials have no explicit long-range electrostatics. PET-MAD's energies favour large dipoles more than r²SCAN's do, so it probably exaggerates differences between layers. The slab's free faces can set its gap. The melt's height is fixed by an assumed volume for each oxide, which the added thickness mostly repeats.", "note": "This is one small glass. Its step scatters from glass to glass by 0.6 to 1.2 V, depending on the layer, so only the mean of many is a prediction. A state's shares are as the DFT code divides it among the atoms, and another division would give other shares.", "zero_of_the_shifts": "The blank only adds HfO₂ to HfO₂, which should shift nothing, yet its vacuum step lies 0.26 ± 0.05 V from that of the stack with no layer, for an unknown cause. So the zero of these shifts is unsure by about that much, and those from the blank were mostly more negative than the measured ones.", "threshold_shift_of_all_cells_V": {"mean": -0.741, "standard_error": 0.06, "cells": 122, "mean_from_the_stack_with_no_layer": -0.474}, "r2SCAN": {"vacuum_step_hafnia_less_silica_eV": -1.384, "slab_gap_eV": 1.772, "highest_filled_state_shares": {"O": 0.95, "Si": 0.0, "Hf": 0.02, "Ce": 0.02, "Po": 0.01}, "lowest_empty_state_shares": {"O": 0.03, "Si": 0.0, "Hf": 0.0, "Ce": 0.97, "Po": 0.0}, "threshold_shift_V": 0.018, "largest_force_left_eV_per_angstrom": 0.094, "dopants": {"Ce": {"effective_coordination_number": 4.48, "oxygen_bond_angstrom": 2.191, "share_of_its_oxygens_on_Si": 0.42, "share_of_its_oxygens_on_Hf": 0.37}, "Po": {"effective_coordination_number": 3.48, "oxygen_bond_angstrom": 2.043, "share_of_its_oxygens_on_Si": 0.31, "share_of_its_oxygens_on_Hf": 0.31}}, "Si_O_Si_bridges": 41, "oxygens_on_one_Si": 14, "O_O_bonds": 0}, "structure_from_the_learned_potentials": {"cell_angstrom": [10.5, 10.5, 30.0], "elements": "O O O O O Si Si O Si Si Si Si O O O O O O Si O O O Si O Si Si O Si Si O O O O O O Si O O O O Si O O O O Si Si Si O O O Si Si Si O O O O O O O Si O O O Si O O Si Si O O Hf O O O Hf Hf O O O O Hf O O Hf O O Hf O Hf O O O Hf O O O O O Hf Hf O O O O O O O Hf O O O O O O O Hf Hf Hf Hf O O O O O Hf O O Hf Hf O O Hf Hf O O Hf Hf O Hf Hf O O O O O O Ce O Po O O Ce O O O O O Ce Po O O Po O Po Ce O", "tags": "000111011101001011000011101100111010001100010100101011000010011110001111122112112121112111222211122221122222211211121122211122222212112112111221111111111111111111111111", "positions_angstrom": [[0.65, 7.372, 8.846], [7.923, 1.244, 9.075], [8.606, 9.774, 6.062], [3.022, 4.171, 14.436], [3.342, 9.338, 9.873], [7.271, 7.207, 10.147], [7.054, 9.508, 6.505], [10.111, 4.154, 20.508], [8.053, 2.831, 9.43], [6.142, 4.525, 11.198], [3.577, 5.791, 7.437], [4.432, 8.442, 10.713], [9.646, 9.429, 8.37], [1.666, 3.479, 5.51], [8.794, 7.888, 10.376], [0.365, 2.667, 7.608], [2.017, 5.017, 11.362], [3.682, 7.039, 10.902], [6.63, 6.561, 7.24], [2.725, 1.775, 7.132], [2.504, 6.864, 6.838], [7.392, 6.573, 8.685], [1.217, 0.685, 12.897], [2.287, 0.39, 11.684], [5.41, 8.665, 13.541], [6.426, 0.661, 8.812], [5.649, 0.588, 10.227], [9.17, 2.229, 11.999], [10.016, 9.482, 6.802], [9.395, 3.806, 5.737], [9.257, 2.963, 10.518], [9.366, 3.38, 13.118], [4.679, 9.201, 12.137], [0.58, 0.2, 6.618], [4.39, 1.997, 13.675], [1.262, 1.297, 7.621], [8.175, 3.65, 8.05], [7.003, 2.709, 5.811], [6.724, 3.378, 10.194], [5.965, 8.171, 10.188], [0.353, 3.848, 6.461], [1.536, 0.612, 9.05], [5.041, 6.431, 7.529], [0.722, 7.321, 12.529], [3.737, 4.37, 6.691], [3.411, 7.792, 15.732], [5.783, 1.675, 6.12], [3.136, 2.977, 6.126], [10.4, 1.195, 12.109], [4.432, 2.27, 5.393], [7.811, 1.39, 12.222], [7.929, 3.869, 6.464], [3.251, 5.53, 10.479], [1.976, 10.145, 10.271], [6.676, 9.743, 8.077], [6.801, 7.912, 6.335], [5.627, 1.62, 7.755], [6.175, 0.134, 5.678], [4.001, 4.164, 20.314], [0.434, 5.36, 7.078], [0.163, 8.031, 6.385], [10.133, 8.447, 9.554], [0.624, 9.242, 10.559], [7.034, 5.906, 11.075], [2.455, 6.46, 15.642], [0.928, 6.899, 7.291], [2.892, 5.455, 8.868], [7.207, 5.324, 6.353], [3.144, 2.532, 14.516], [1.853, 5.015, 15.189], [4.603, 4.662, 10.723], [4.411, 7.694, 17.023], [6.495, 7.471, 17.73], [1.506, 0.139, 22.594], [10.25, 8.244, 24.604], [6.333, 1.39, 20.948], [4.876, 2.309, 20.024], [3.253, 1.556, 23.078], [6.492, 7.532, 13.269], [6.772, 9.368, 17.315], [6.754, 0.186, 24.549], [10.283, 1.445, 20.846], [10.251, 6.804, 23.081], [7.25, 9.302, 20.507], [10.042, 2.772, 17.904], [9.029, 2.467, 19.543], [5.001, 7.919, 22.79], [0.56, 5.048, 14.225], [1.563, 7.653, 20.232], [2.971, 9.351, 20.333], [5.002, 9.392, 24.179], [8.513, 5.39, 22.595], [3.252, 0.186, 24.55], [8.499, 7.916, 22.793], [1.574, 0.512, 20.342], [8.225, 1.235, 15.721], [0.354, 9.341, 20.469], [6.748, 8.245, 24.607], [5.002, 2.67, 22.787], [6.754, 5.435, 24.55], [5.002, 4.141, 24.178], [1.611, 4.259, 20.564], [1.837, 2.645, 19.392], [10.255, 5.435, 24.554], [3.252, 5.437, 24.552], [3.253, 8.246, 24.605], [8.513, 0.139, 22.595], [1.504, 5.389, 22.595], [10.254, 0.184, 24.552], [8.521, 5.514, 20.412], [0.809, 9.886, 13.772], [8.502, 2.667, 22.792], [1.602, 5.739, 19.441], [1.952, 0.322, 18.292], [9.538, 9.408, 18.145], [1.502, 7.917, 22.794], [6.754, 6.413, 21.039], [3.468, 9.215, 18.265], [3.251, 6.806, 23.079], [6.75, 6.806, 23.081], [1.502, 9.391, 24.18], [7.766, 1.239, 18.588], [5.301, 2.791, 18.11], [4.787, 0.317, 19.01], [5.007, 0.143, 22.594], [10.254, 2.994, 24.602], [8.503, 9.39, 24.18], [6.75, 2.996, 24.603], [1.505, 2.667, 22.79], [1.505, 4.14, 24.179], [8.999, 8.693, 19.882], [3.254, 2.995, 24.604], [10.076, 6.98, 20.869], [1.526, 2.26, 17.42], [6.751, 1.557, 23.079], [9.93, 8.152, 15.296], [4.194, 7.964, 14.361], [8.506, 4.141, 24.179], [5.408, 9.816, 20.646], [3.328, 1.436, 21.019], [4.933, 5.99, 20.362], [10.254, 1.554, 23.078], [5.003, 5.392, 22.593], [8.195, 6.998, 18.941], [5.992, 10.093, 14.03], [3.22, 2.242, 16.141], [1.781, 8.127, 18.338], [5.577, 4.391, 15.626], [7.016, 5.602, 14.294], [2.689, 9.184, 16.183], [4.432, 4.355, 17.178], [1.291, 4.101, 16.412], [8.931, 6.381, 13.272], [9.58, 2.937, 15.443], [7.625, 3.878, 19.827], [6.295, 4.078, 12.729], [0.506, 1.133, 16.128], [3.256, 6.801, 21.056], [8.32, 4.353, 15.687], [0.432, 9.511, 16.615], [0.068, 5.368, 12.273], [6.96, 6.809, 15.998], [1.788, 1.886, 13.842], [9.686, 8.43, 13.331], [5.043, 8.081, 19.441], [6.68, 0.858, 16.957], [5.738, 1.061, 12.361], [5.562, 5.648, 18.44]]}, "structure_after_r2SCAN": {"cell_angstrom": [10.5, 10.5, 30.0], "elements": "O O O O O Si Si O Si Si Si Si O O O O O O Si O O O Si O Si Si O Si Si O O O O O O Si O O O O Si O O O O Si Si Si O O O Si Si Si O O O O O O O Si O O O Si O O Si Si O O Hf O O O Hf Hf O O O O Hf O O Hf O O Hf O Hf O O O Hf O O O O O Hf Hf O O O O O O O Hf O O O O O O O Hf Hf Hf Hf O O O O O Hf O O Hf Hf O O Hf Hf O O Hf Hf O Hf Hf O O O O O O Ce O Po O O Ce O O O O O Ce Po O O Po O Po Ce O", "tags": "000111011101001011000011101100111010001100010100101011000010011110001111122112112121112111222211122221122222211211121122211122222212112112111221111111111111111111111111", "positions_angstrom": [[0.65, 7.372, 8.846], [7.923, 1.244, 9.075], [8.606, 9.774, 6.062], [3.241, 4.231, 14.458], [3.372, 9.35, 9.881], [7.306, 7.205, 10.152], [7.054, 9.508, 6.505], [10.218, 4.24, 20.429], [8.09, 2.822, 9.418], [6.198, 4.524, 11.179], [3.577, 5.791, 7.437], [4.478, 8.468, 10.722], [9.646, 9.429, 8.37], [1.666, 3.479, 5.51], [8.83, 7.884, 10.378], [0.365, 2.667, 7.608], [2.144, 5.003, 11.395], [3.734, 7.056, 10.892], [6.63, 6.561, 7.24], [2.725, 1.775, 7.132], [2.504, 6.864, 6.838], [7.392, 6.573, 8.685], [1.31, 0.772, 12.896], [2.339, 0.415, 11.671], [5.589, 8.724, 13.499], [6.426, 0.661, 8.812], [5.658, 0.578, 10.221], [9.261, 2.323, 11.956], [10.016, 9.482, 6.802], [9.395, 3.806, 5.737], [9.335, 2.993, 10.448], [9.402, 3.522, 13.03], [4.759, 9.223, 12.137], [0.58, 0.2, 6.618], [4.498, 1.997, 13.685], [1.262, 1.297, 7.621], [8.175, 3.65, 8.05], [7.003, 2.709, 5.811], [6.775, 3.349, 10.212], [6.007, 8.171, 10.193], [0.353, 3.848, 6.461], [1.536, 0.612, 9.05], [5.041, 6.431, 7.529], [0.87, 7.374, 12.541], [3.737, 4.37, 6.691], [3.55, 7.863, 15.661], [5.783, 1.675, 6.12], [3.136, 2.977, 6.126], [10.516, 1.334, 12.118], [4.432, 2.27, 5.393], [7.94, 1.432, 12.169], [7.929, 3.869, 6.464], [3.321, 5.546, 10.46], [2.005, 10.158, 10.271], [6.676, 9.743, 8.077], [6.801, 7.912, 6.335], [5.627, 1.62, 7.755], [6.175, 0.134, 5.678], [4.101, 4.251, 20.253], [0.434, 5.36, 7.078], [0.163, 8.031, 6.385], [10.153, 8.462, 9.55], [0.642, 9.26, 10.561], [7.111, 5.892, 11.082], [2.573, 6.55, 15.541], [0.928, 6.899, 7.291], [2.892, 5.455, 8.868], [7.207, 5.324, 6.353], [3.273, 2.578, 14.511], [2.015, 5.077, 15.131], [4.688, 4.694, 10.642], [4.489, 7.757, 16.99], [6.582, 7.562, 17.654], [1.61, 0.218, 22.504], [10.354, 8.324, 24.514], [6.432, 1.484, 20.856], [4.953, 2.399, 19.958], [3.357, 1.635, 22.987], [6.746, 7.673, 13.196], [6.912, 9.44, 17.16], [6.858, 0.265, 24.458], [10.393, 1.536, 20.754], [10.355, 6.883, 22.99], [7.366, 9.41, 20.374], [10.164, 2.857, 17.837], [9.13, 2.559, 19.462], [5.105, 7.998, 22.7], [0.768, 5.027, 14.111], [1.66, 7.725, 20.124], [3.067, 9.422, 20.235], [5.106, 9.471, 24.089], [8.617, 5.47, 22.504], [3.356, 0.266, 24.46], [8.603, 7.996, 22.702], [1.666, 0.582, 20.265], [8.285, 1.408, 15.615], [0.456, 9.424, 20.36], [6.852, 8.324, 24.516], [5.106, 2.749, 22.697], [6.858, 5.514, 24.459], [5.106, 4.221, 24.087], [1.722, 4.35, 20.494], [1.975, 2.74, 19.323], [10.359, 5.515, 24.464], [3.356, 5.516, 24.462], [3.357, 8.326, 24.514], [8.617, 0.218, 22.504], [1.608, 5.468, 22.505], [10.358, 0.264, 24.462], [8.626, 5.603, 20.32], [0.863, 9.993, 13.778], [8.607, 2.747, 22.702], [1.701, 5.813, 19.348], [2.048, 0.404, 18.21], [9.657, 9.504, 18.02], [1.606, 7.996, 22.703], [6.856, 6.493, 20.945], [3.562, 9.31, 18.185], [3.355, 6.886, 22.989], [6.854, 6.885, 22.99], [1.607, 9.471, 24.089], [7.888, 1.329, 18.464], [5.381, 2.87, 18.054], [4.886, 0.389, 18.919], [5.111, 0.222, 22.504], [10.358, 3.074, 24.511], [8.607, 9.47, 24.089], [6.855, 3.075, 24.513], [1.609, 2.746, 22.7], [1.609, 4.22, 24.089], [9.109, 8.785, 19.746], [3.359, 3.074, 24.513], [10.176, 7.069, 20.77], [1.648, 2.334, 17.371], [6.856, 1.637, 22.988], [9.966, 8.213, 15.218], [4.428, 7.951, 14.338], [8.61, 4.22, 24.088], [5.521, 9.904, 20.555], [3.433, 1.49, 20.938], [5.031, 6.078, 20.274], [10.358, 1.633, 22.987], [5.108, 5.471, 22.503], [8.298, 7.093, 18.839], [6.11, 10.17, 13.998], [3.333, 2.269, 16.12], [1.881, 8.214, 18.238], [5.956, 4.145, 15.596], [7.186, 5.63, 14.205], [2.83, 9.271, 16.058], [4.696, 4.42, 17.015], [1.458, 4.184, 16.366], [9.079, 6.44, 13.206], [9.718, 3.04, 15.382], [7.737, 3.979, 19.709], [6.309, 4.061, 12.704], [0.602, 1.231, 16.065], [3.353, 6.882, 20.963], [8.639, 4.624, 15.573], [0.551, 9.602, 16.474], [0.212, 5.432, 12.216], [6.845, 6.782, 15.929], [1.91, 1.991, 13.803], [9.789, 8.453, 13.266], [5.159, 8.165, 19.357], [6.785, 0.934, 16.863], [5.86, 1.141, 12.339], [5.682, 5.707, 18.363]]}, "run_times": ["melt and quench of 2 cells with the learned potential PET-MAD, 64 runs (168 atoms): 2,161 to 6,933 s each on 4 vCPUs (AMD EPYC, Intel Xeon).", "r²SCAN relaxation, 127 runs (168 atoms): 713 to 6,654 s each on 16 vCPUs (AMD EPYC, Intel Xeon).", "HSE06 single point, 4 runs (168 atoms): 959 to 1,657 s each on 16 vCPUs (AMD EPYC, Intel Xeon).", "r²SCAN relaxation, with no result as it passed its time limit: 21,604 s on 16 vCPUs (Intel Xeon)."]}